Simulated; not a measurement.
{"formula": "RbNa2SbO4", "space_group": "I-42m", "property": "refractive index and optical absorption", "method": {"name": "r²SCAN by independent particles, moved to HSE06's gap, without excitons, local fields, phonons or spin–orbit coupling", "program": "dft", "known_error": "In our tests on 54 crystals with direct gaps over 1.2 eV, it missed the refractive index measured below the gap by 3% on average, while Abbe numbers were about a quarter too high, and absorption near the edge was often only half the measured."}, "notes": ["The remaining notes are on the crystal's structure and ground state.", "The gap in r²SCAN is typically 20 to 30% too narrow, by our tests."], "structure": {"cell": {"a": 5.951, "c": 7.659}, "sites": [["Rb", "2a", 0, 0, 0], ["Na", "4d", 0, 0.5, 0.25], ["Sb", "2b", 0, 0, 0.5], ["O", "8i", 0.1842, 0.1842, 0.3596]], "relaxed_in": "r²SCAN", "starting_structure": "a calculated one, made by putting other elements into a structure from the Materials Project or the Crystallography Open Database and relaxing it with the learned potential PET-OMat"}, "values": {"refractive_index_at_long_wavelengths": 1.66, "electronic_permittivity": 2.75, "refractive_index_at_589_nm": 1.69, "refractive_index_at_589_nm_by_polarisation": {"across c": 1.69, "along c": 1.7}, "birefringence_at_long_wavelengths": 0.008, "birefringence_at_589_nm": 0.01, "abbe_number": 31, "onset_of_direct_absorption_at_1_per_μm_eV": 4.52, "onset_above_band_gap_eV": 0.03, "onset_of_direct_absorption_at_10_per_μm_eV": 4.93, "direct_absorption_at_589_nm_per_μm": 0, "efficiency_of_an_ideal_solar_cell_0.5_μm_thick_by_direct_absorption_percent": 0.0}, "ground_state": {"method": "r²SCAN", "program": "dft", "energy_above_hull_meV_per_atom": 48, "magnetic_order": "none"}, "notes_on_the_results": {"notes": ["Every transition is moved up by 1.06 eV, which makes the least direct gap 4.50 eV, as in HSE06. That is also its band gap, to within 0.02 eV.", "The transition across r²SCAN's least direct gap, at Γ, is allowed: its Kane energy 2|p|²/m is 2.74 eV, as a mean over polarisations (1.3 across c and 5.6 along c). That is summed over the 3 transitions within about 0.03 eV of the lowest.", "The polarisations' onsets lie close together: their spread, from where one reaches 1 per μm to where all do, is 0.04 eV.", "Up to 11 eV, the mean ε₂, smoothed by 0.1 eV, has peaks of 2.9 at 6.4 eV and 2.8 at 8.4 eV.", "The onsets share the error of HSE06's gap. In our tests on crystals other than halides to which it gave 4 to 6 eV, HSE06 missed 14 measured band gaps by 0.4 eV on average, nearly always too narrow, and 28 edges of absorption by as much, either way."]}, "run_times": {"this_property": ["HSE06 single point with band energies (8 atoms, 75 k-points, bands at 5 k-points): 19 s on 16 vCPUs (Intel Xeon).", "r²SCAN single point with independent-particle optics (8 atoms, 5×5×5 k-mesh, 61 bands, k·p interpolation between the k-points): 33 s on 4 vCPUs (Intel Xeon).", "r²SCAN single point with independent-particle optics (8 atoms, 5×5×5 k-mesh, 1 k-point for the optics, 15 empty bands): 13 s on 4 vCPUs (Intel Xeon).", "Together these used 8.1 vCPU-minutes."]}}